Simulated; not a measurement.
{"formula": "Dy3GaS6", "space_group": "Cmc2_1", "property": "refractive index and optical absorption", "method": {"name": "r²SCAN by independent particles, moved to HSE06's gap, without excitons, local fields, phonons or spin–orbit coupling", "program": "our DFT code"}, "notes": ["The 4f electrons of Dy are held in the core, so every transition from or to them is missing, and the real crystal can absorb light below these onsets.", "The onsets share the error of HSE06's gap. In our tests on six semiconductors with 4f electrons in the core, HSE06's gap was narrower than the measured one, mostly an edge of absorption, by 0.35 eV on average and by up to 0.6.", "Coordinates of k are in the reciprocal axes of the conventional cell.", "The remaining notes are on the crystal's structure and ground state.", "Dy is calculated as trivalent, with its 4f electrons held in the core, so their moment and levels are left out. Its PAW file is pslibrary's, regenerated with an added f projector that was set by agreement with VASP.", "The gap in r²SCAN is usually too narrow, but the 4f levels that are left out, above all Pr's and Tb's, can really lie inside a wide gap, and make the real one narrower still."], "values": {"refractive_index_at_long_wavelengths": 2.43, "electronic_permittivity": 5.89, "refractive_index_at_589_nm": 2.55, "refractive_index_at_589_nm_by_polarisation": {"along a": 2.57, "along b": 2.52, "along c": 2.57}, "birefringence_at_long_wavelengths": 0.05, "birefringence_at_589_nm": 0.057, "abbe_number": 15, "onset_of_direct_absorption_at_1_per_μm_eV": 3.29, "onset_above_band_gap_eV": 0.26, "onset_of_direct_absorption_at_10_per_μm_eV": 3.87, "direct_absorption_at_589_nm_per_μm": 0, "efficiency_of_an_ideal_solar_cell_0.5_μm_thick_by_direct_absorption_percent": 2.3}, "structure": {"cell": {"a": 10.668, "b": 13.246, "c": 6.44}, "sites": [["Dy", "4a", 0, 0.0981, 0], ["Dy", "8b", 0.1847, 0.4005, 0.0896], ["Ga", "4a", 0, 0.2992, 0.626], ["S", "4a", 0, 0.2825, 0.2764], ["S", "4a", 0, 0.4593, 0.7704], ["S", "8b", 0.1626, 0.0303, 0.2937], ["S", "8b", 0.1653, 0.2331, 0.8041]], "relaxed_in": "r²SCAN", "starting_structure": "a calculated one from the Materials Project"}, "ground_state": {"method": "r²SCAN", "program": "our DFT code", "energy_above_hull_meV_per_atom": 0, "magnetic_order_without_4f_moments": "none"}, "notes_on_the_results": {"notes": ["Every transition is moved up by 0.57 eV, which makes the least direct gap 3.07 eV, as in HSE06. The band gap in HSE06 is 3.03 eV, and without phonons nothing is absorbed between the two.", "The transition across r²SCAN's least direct gap, at the zone-boundary point k = (0, 1, 0), is forbidden or nearly so: its Kane energy 2|p|²/m is under 0.01 eV. The first transition at that point whose mean Kane energy is 1 eV or more lies 0.54 eV higher.", "Some polarisation reaches 1 per μm at 3.22 eV, and at 3.37 eV all of them do, a spread of 0.15 eV. By axis, it is first reached at 3.22 eV along a, 3.37 eV along b and 3.33 eV along c.", "Up to 10 eV, the mean ε₂, smoothed, has a peak of 10 at 6.8 eV.", "Sunlight (AM1.5G) offers 1.7 mA/cm² above the band gap of 3.03 eV, of which a film 500 nm thick on a mirror, with no reflection at its front, absorbs 0.9. With only the radiative loss of a perfect absorber with that gap, a film's efficiency would be 2.3%."], "on_the_method": {"known_error": "We have no test with 4f electrons held in the core, and in our tests on 54 other crystals with direct gaps over 1.2 eV, it missed the refractive index measured below the gap by 3% on average."}}, "run_times": {"this_property": ["Our DFT code, HSE06 single point with band energies (20 atoms, 36 k-points, bands at 6 k-points): 7.0 min on 16 vCPUs (AMD EPYC).", "Our DFT code, r²SCAN single point with independent-particle optics, 2 runs (20 atoms, 48 k-points): 45 s (1 k-point for the optics, 64 empty bands) and 15 min (115 empty bands) on 4 vCPUs (AMD EPYC).", "Together these used 2.9 vCPU-hours."]}}